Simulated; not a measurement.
{"formula": "RhAg8", "space_group": "I4/mmm", "property": "plasma frequency and Fermi velocity", "method": {"name": "r²SCAN", "program": "The DFT code and BoltzTraP2 26.3.1", "known_error": "In our tests on 28 metals, its plasma frequencies missed the measured ones by 13% in the median and were mostly too high, most of all in the magnets Fe and FeSn, at 1.7 and 2.6 times the measured."}, "notes": ["BoltzTraP2 interpolated the bands from 357 irreducible k-points. The sums over the Fermi surface are at 300 K, without spin–orbit coupling. The plasma frequency is Drude's, unscreened. All electrons are taken to have one mean free path λ, which isn't calculated. Correlations that make electrons heavier are left out."], "values": {"plasma_frequency_eV": 5.6, "rms_fermi_velocity_1e5_m_per_s": 7.69, "resistivity_times_mean_free_path_1e-16_ohm_m2": 12.4, "lowest_plasma_frequency_eV": 5.05, "highest_plasma_frequency_eV": 5.86, "resistivity_times_mean_free_path_along_best_axis_1e-16_ohm_m2": 11.7, "resistivity_times_mean_free_path_along_worst_axis_1e-16_ohm_m2": 14.1}, "structure": {"cell": {"a": 8.584, "c": 4.109}, "sites": [["Rh", "2a", 0, 0, 0], ["Ag", "8h", 0.3358, 0.3358, 0], ["Ag", "8i", 0.3305, 0, 0]], "relaxed_in": "r²SCAN", "starting_structure": "a calculated one from the Alexandria database"}, "ground_state": {"method": "r²SCAN", "program": "dft", "energy_above_hull_meV_per_atom": 76, "magnetic_order": "none"}, "notes_on_the_results": {"notes": ["The plasma frequency is 5.86 eV in the ab plane and 5.05 along c, with a root mean square of 5.60. On their own k-mesh, these sums have 0.34 states per eV and atom at the Fermi level.", "The resistivity times λ is 11.7 × 10⁻¹⁶ Ω m² in the ab plane and 14.1 along c, with a harmonic mean of 12.4."]}, "run_times": {"this_property": ["r²SCAN single point with band energies (9 atoms, 320 k-points, bands at 78 k-points): 27 s on 4 vCPUs (Intel Xeon).", "r²SCAN single point with band energies, 4 runs (9 atoms, 320 k-points): from 11 s (bands at 320 k-points) to 19 s (bands at 150 k-points) on 16 vCPUs, summing to 60 s.", "BoltzTraP2, band interpolation and Boltzmann transport, 3 runs (9 atoms, 4 bands): from 18 s (357 irreducible k-points) to 25 s (150 irreducible k-points) on 4 vCPUs (AMD EPYC), summing to 63 s.", "Together these used 22 vCPU-minutes."]}}